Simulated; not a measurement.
{"formula": "Fe3CoAl4", "space_group": "P4/mmm", "property": "phonon-limited electrical resistivity", "method": {"name": "An attempt at harmonic phonons and their coupling to each spin's electrons by linear response in PBEsol, without spin–orbit coupling", "program": "dft", "known_error": "It leaves out magnons and disorder of the spins, and in our tests it gave 0.24 to 0.79 times the measured resistivities of seven magnets that are ordered at 300 K, and Fe's current a polarisation of 21%, against 77% measured in a film (arXiv:2412.20531)."}, "notes": ["It's in PBEsol since we don't run r²SCAN's linear response on magnets.", "The remaining notes are on the crystal's structure and ground state.", "r²SCAN puts the magnetic metals Cr, Fe and Co too low in energy beside many of their compounds, so one that has been made can seem unstable, most of all where that element is among its competing phases.", "r²SCAN can give a metal moments that are too large, or that the real one lacks, and can choose the wrong order."], "caution": "The crystal's structure or ground state is in some doubt; see the notes after the results.", "structure": {"cell": {"a": 2.761, "c": 12.864}, "sites": [["Fe", "1a", 0, 0, 0], ["Fe", "2g", 0, 0, 0.2579], ["Co", "1b", 0, 0, 0.5], ["Al", "2h", 0.5, 0.5, 0.1291], ["Al", "2h", 0.5, 0.5, 0.3861]], "relaxed_in": "r²SCAN", "starting_structure": "a calculated one from the Alexandria database"}, "values": {"resistivity_300K_microohm_cm": null}, "ground_state": {"method": "r²SCAN", "program": "dft", "energy_above_hull_meV_per_atom": 15, "magnetic_order": "antiferromagnetic"}, "notes_on_the_results": {"notes": ["No value is given. PBEsol loses its moments, so the response would be of another state than the ground state's. Either state may be the real one.", "The remaining notes are on the crystal's structure and ground state.", "Against the structure on which the magnetic orders were first compared, the lowest one's relaxation strains the crystal by up to 6.5% and shifts atoms by up to 0.07 Å."]}, "run_times": {"this_property": ["PBEsol single point, 3 runs (16 atoms): from 7 s (50 k-points, spin-polarised) to 44 s (432 k-points, spin-polarised) on 4 vCPUs (Intel Xeon), summing to 76 s.", "PBEsol relaxation, 2 runs (16 atoms, 196 k-points): 12 s (2 steps) and 40 s (spin-polarised, 8 steps) on 4 vCPUs.", "Together these used 8.5 vCPU-minutes."]}}